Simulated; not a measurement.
{"formula": "Pr5Tl3", "space_group": "I4/mcm", "property": "magnetic ground state among collinear orders", "method": {"name": "r²SCAN", "program": "our DFT code", "known_error": "On metals with no moment on V to Ni or in an f shell in our tests, it told rightly whether a magnet has a net moment or is an antiferromagnet in 4 of 7, gave moments to 7 of 18 that have no magnetic order, and made weak magnets' moments several times too large. Its competing phases and elements may have used one too. Put on one zero, their energies agreed within 0.13 meV per atom in nine of ten, but about one magnetic run in fifty ended in another state."}, "notes": ["The moments are spins alone, and a site's is that within a sphere whose radius is about 0.4 of its atom's shortest bond.", "A label such as Pr1 counts that element's sites, in the structure's order.", "The values with spin–orbit coupling rest on a further run, with no atom moved and the spins started along c. All the others leave it out. That run, and the one without it on the same k-points, are VASP's in r²SCAN, since our DFT code can't add it with our PAW files that hold 4f electrons in the core. VASP's hold them there too.", "The polarisation is averaged over about 0.1 eV.", "Pr is calculated as trivalent, with its 4f electrons held in the core, so their moment and levels are left out. Its PAW file is pslibrary's, regenerated with an added f projector that was set by agreement with VASP.", "The ground state's values with spin–orbit coupling are our DFT code's without it, plus the changes that VASP finds in r²SCAN, since our DFT code can't add it with our PAW files that hold 4f electrons in the core."], "caution": "Some of these results are doubtful; see the notes after them.", "structure": {"cell": {"a": 12.682, "c": 6.351}, "sites": [["Pr", "4b", 0, 0.5, 0.25], ["Pr", "16k", 0.0865, 0.2172, 0], ["Tl", "4a", 0, 0, 0.25], ["Tl", "8h", 0.1599, 0.6599, 0]], "relaxed_in": "r²SCAN", "starting_structure": "a calculated one from the Materials Project"}, "values": {"magnetic_order_without_4f_moments": "ferrimagnetic", "kind_of_order_is_decided_in_this_method": false, "net_moment_without_4f_moments_μB_per_formula_unit": 0.45, "magnetisation_without_4f_moments_T": 0.02, "site_moments_without_4f_moments_μB": {"Pr1": -0.08, "Pr2": 0.07, "Tl2": -0.04}, "spin_polarisation_at_fermi_level_percent_without_4f_moments": 18, "with_spin_orbit": {"net_spin_moment_without_4f_moments_μB_per_formula_unit": 0.29}, "without_it_on_the_same_k_points": {"net_spin_moment_without_4f_moments_μB_per_formula_unit": 0.38}, "list_of_orders": [{"order": "parallel spins", "energy_meV_per_magnetic_atom": 0}, {"order": "no moments", "energy_meV_per_magnetic_atom": 4.4}]}, "ground_state": {"method": "r²SCAN", "program": "our DFT code", "energy_above_hull_meV_per_atom": 0}, "notes_on_the_results": {"notes": ["By their coarse meshes of k-points, the list's energies can be several meV off.", "Its only moments lie outside the 4f shells of Pr. The real crystal's order would be set by the 4f moments, which are left out.", "The magnetic order is undecided, since the lowest states are too close to rank with confidence. One of them has no moments, and the values are for another. Spins are parallel out to 3.95 Å, and opposed in all of the Pr1–Pr2 pairs at 4.07 Å and in none of the Pr2–Pr2 pairs at 4.19 Å. DFT often gives a metal weak moments, outside its 4f shells, that the real one lacks, so this one's may not be real.", "This is the lowest state found from six collinear starts. The list's distances and energies, per Pr, are from rougher runs with fewer k-points, on the structure relaxed from parallel spins. With the two compared states relaxed and with the full k-points, the best other state whose large spins aren't parallel lies 3.7 meV per Pr higher."]}}